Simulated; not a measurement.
{"formula": "TlCuPuSe3", "space_group": "Cmcm", "property": "electric field gradients and quadrupole couplings", "method": {"name": "r²SCAN+rVV10", "program": "dft", "known_error": "In our tests on 74 crystals, none a known magnet or with a U, 83 quadrupole couplings lay typically 10% from the measured ones, but small ones can be far off, and in four salts with nearly degenerate d orbitals Fe's Mössbauer splittings were mostly 1.6 to 3 times too large."}, "notes": ["The gradients are for atoms at rest. Vzz is the tensor's principal value of largest size. A coupling is the size of eQVzz/h, for the isotope's tabulated quadrupole moment Q (Stone, IAEA, INDC(NDS)-0833, 2021). A site's number counts its element's sites in the structure's order.", "Spin–orbit coupling is left out, which can move the gradients at and beside Tl and Pu. In our tests it moved some heavy elements' by next to nothing, and Bi's in Bi₂Se₃ by over half.", "We haven't compared a gradient at Tl with measurement, so the known error doesn't cover it.", "The gradients are those of the magnetic state, whose order, uneven filling of the orbitals or slight distortion can give a site a gradient or an asymmetry that the structure's symmetry forbids. Where it makes a site's atoms differ, the largest is given. An NQR line leaves out the hyperfine field of that order, which would split it.", "The remaining notes are on the crystal's structure and ground state.", "A partly filled 5f shell has several states in r²SCAN, and a calculation can end in one that is up to 0.1 eV per atom above the lowest, with another gap and another ranking of the magnetic orders.", "r²SCAN puts the filled 5f levels of plutonium too high and the empty ones too low, so the real gap may be much wider than r²SCAN's.", "The ground state's two gaps alone don't show whether spin–orbit coupling has inverted the bands.", "r²SCAN+rVV10 can choose the wrong magnetic order, or give one to a crystal that really has none."], "caution": "Some of these results are doubtful; see the notes after them.", "structure": {"cell": {"a": 4.097, "b": 14.112, "c": 10.64}, "sites": [["Tl", "4c", 0, 0.2515, 0.25], ["Cu", "4c", 0, 0.5364, 0.25], ["Pu", "4a", 0, 0, 0], ["Se", "4c", 0, 0.9353, 0.25], ["Se", "8f", 0, 0.3699, 0.5603]], "relaxed_in": "r²SCAN+rVV10", "starting_structure": "a calculated one from the Alexandria database"}, "values": {"sites": {"Tl": {"Vzz_1e21_V_per_m2": 3.19, "asymmetry": 0.11}, "Cu": {"Vzz_1e21_V_per_m2": -0.49, "asymmetry": 0.95, "Vzz_axis": "along c", "isotope": "63Cu", "quadrupole_coupling_size_MHz": 2.6, "highest_NQR_line_MHz": 1.48}, "Pu": {"Vzz_1e21_V_per_m2": null}, "Se1": {"Vzz_1e21_V_per_m2": -11.0, "asymmetry": 0.97}, "Se2": {"Vzz_1e21_V_per_m2": 8.27, "asymmetry": 0.51}}}, "ground_state": {"method": "r²SCAN+rVV10", "program": "dft", "energy_above_hull_meV_per_atom": 0, "magnetic_order": "ferromagnetic", "kind_of_order_is_decided_in_this_method": false}, "notes_on_the_results": {"notes": ["In 10²¹ V/m², Vzz comes out as −17.1 (asymmetry 0.57) at Pu. That isn't given as a value, since the f shell may be partly filled, and this calculation can't be relied on for which of its orbitals are filled.", "By Löwdin's projections, Cu's d orbitals hold 9.72 electrons, and dxy + dx²−y² − (dxz + dyz)/2 − dz² is +0.05, with z along the axis of Vzz. These counts move charge from anions to cations, so they compare only between sites with like neighbours, and to about 0.03 electron. A positive imbalance makes Vzz more positive, but uneven p orbitals, which aren't counted, often outweigh it.", "Where the asymmetry is near 1, Vzz's sign and axis say little.", "The remaining notes are on the crystal's structure and ground state.", "The ground state's moments on plutonium are the spins alone, without the orbital moments that spin–orbit coupling brings. The real moments on plutonium, and their order, may be quite different, or they may vanish.", "The magnetic order is undecided, since the lowest states are too close to rank with confidence."]}, "run_times": {"this_property": ["r²SCAN+rVV10 single point with electric field gradients (12 atoms, 144 k-points, spin-polarised): 82 s on 16 vCPUs (Intel Xeon).", "r²SCAN+rVV10 single point (12 atoms, 144 k-points, spin-polarised): 66 s on 16 vCPUs (AMD EPYC).", "Together these used 39 vCPU-minutes."]}}